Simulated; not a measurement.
{"formula": "BaVN2", "space_group": "Cmce", "property": "relaxed structure and formation energy", "method": {"name": "r²SCAN", "program": "dft", "known_error": "On compounds other than oxides and halides in our tests, it missed measured formation enthalpies by 0.06 eV per atom and volumes by 1.6% on average. Its competing phases and elements may have used any of our builds. Put on one zero, their energies agreed within 0.13 meV per atom in nine of ten, but about one magnetic run in fifty ended in another state."}, "notes": ["A learned potential took the relaxation's first steps, and DFT finished it. No distortion of lower symmetry was looked for, except any that an order of spins or orbitals brings, so the crystal may be unstable against one.", "The hull is built from a list of measured and predicted phases of these elements, in the same method. Most of those were relaxed by a learned potential and then loosely by DFT, which in a few left the potential's cell as it was.", "In our tests the cohesive energies of 22 transition metals missed by 0.4 eV per atom on average, and a compound carries its elements' errors in proportion.", "A label such as N1 counts that element's sites, in the structure's order.", "The formation energy is relative to bcc Ba, bcc V and N₂ molecules.", "Our list of phases has no other structure of this formula, so none was compared.", "The relaxed crystal is itself among the listed phases, one from the Materials Project."], "caution": "Some of these results are doubtful; see the notes after them.", "structure": {"cell": {"a": 5.785, "b": 11.855, "c": 7.709}, "sites": [["Ba", "8f", 0, 0.1692, 0.0701], ["V", "8f", 0, 0.0549, 0.642], ["N", "8e", 0.25, 0.3838, 0.25], ["N", "8f", 0, 0.1032, 0.412]], "relaxed_in": "r²SCAN", "before_relaxation": {"source": "a calculated one from the Materials Project", "space_group": "Cmce", "cell": {"a": 5.816, "b": 11.99, "c": 7.792}, "sites": [["Ba", "8f", 0, 0.1677, 0.0693], ["V", "8f", 0, 0.0555, 0.6418], ["N", "8e", 0.25, 0.3828, 0.25], ["N", "8f", 0, 0.1021, 0.4117]]}}, "values": {"formation_energy_eV_per_atom": -1.288, "energy_above_hull_meV_per_atom": 25, "cohesive_energy_eV_per_atom": 5.36, "band_gap_eV": 0.33, "gap_is_direct": false, "least_direct_gap_eV": 0.52, "density_g_per_cm3": 5.43, "volume_Å3_per_atom": 16.52, "magnetic_order": "none", "dimensions_of_bonding": 3, "is_polar": false, "nearest_neighbours_Å": {"V–N": 1.82, "Ba–N": 2.75}, "neighbours": {"Ba": "8 N at 2.75 to 3.24 Å", "V": "4 N (2 at 1.82, 1 at 1.86 and 1 at 1.92 Å), 3 V (1 at 2.55 and 2 at 3.34 Å) and 1 Ba at 3.32 Å", "N1": "2 V at 1.82 Å (133° apart) and 4 Ba (2 at 2.93 and 2 at 3.24 Å)", "N2": "2 V at 1.86 and 1.92 Å (85° apart) and 4 Ba (1 at 2.75, 1 at 2.96 and 2 at 3.00 Å)"}, "shortest_distances_of_other_pairs_Å": {"Ba–Ba": 3.63}, "lowest_mixture_of_other_formulas": [{"formula": "Ba2VN3", "space_group": "Cmce", "share_of_atoms": 0.75, "formation_energy_eV_per_atom": -1.299, "structure_is_from": "the Materials Project"}, {"formula": "VN", "space_group": "P-6m2", "share_of_atoms": 0.25, "formation_energy_eV_per_atom": -1.355, "structure_is_from": "the Materials Project"}], "energy_above_that_mixture_meV_per_atom": 25}, "notes_on_the_results": {"notes": ["With a gap as narrow as this crystal's, r²SCAN can put the wrong valley lowest, as it does in Ge.", "Through its 8 N, Ba shares faces with 6 Ba and 1 V, edges with 3 V, and corners with 4 Ba and 7 V. Through its 4 N, V shares a face with 1 Ba, edges with 3 Ba and 1 V, and corners with 7 Ba and 2 V (V–N–V 133°).", "No lower state came from starting with parallel or opposed spins.", "The band gap is indirect, from Γ to a point near k = (0.4, 0, 0.22). The least direct gap lies at Γ. Here k is in the reciprocal axes of the conventional cell.", "In r²SCAN, a gap as narrow as this crystal's is often half the real one, or less."]}, "run_times": {"relaxation_and_ground_state": ["r²SCAN single point, 7 runs (16 atoms): from 10 s (72 k-points, light settings) to 26 s (72 k-points, spin-polarised, light settings) on 4 vCPUs (AMD EPYC), summing to 2.2 min.", "r²SCAN relaxation (16 atoms, 72 k-points, 6 steps): 7 s on 16 vCPUs (AMD EPYC).", "r²SCAN single point with band energies (16 atoms, 96 k-points, bands at 103 k-points): 11 s on 16 vCPUs (AMD EPYC).", "r²SCAN single point with band energies (16 atoms, 96 k-points, bands at 31 k-points): 19 s on 4 vCPUs (AMD EPYC).", "Together these used 15 vCPU-minutes."]}}